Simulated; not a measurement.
{"formula": "MgCr2O2(PO4)2", "space_group": "P1", "property": "band gap and magnetic moments under pressure", "method": {"name": "r²SCAN+U (U = 1 eV on Cr), from cells of slightly less and more volume with the shape and atoms relaxed, at 0 K", "program": "dft", "known_error": "In our tests of r²SCAN on nine mostly stiff crystals without moments, the gap's dE/d ln V was on average 1.0 eV from the measured one and its dE/dP 7 meV per GPa, though a soft crystal's error per GPa can be many times that, and those tests say nothing of a magnet's slopes."}, "notes": ["The remaining notes are on the crystal's structure and ground state.", "r²SCAN+U can choose the wrong magnetic order, or give one to a crystal that really has none."], "caution": "Some of these results are doubtful; see the notes after them.", "structure": {"cell": {"a": 5.179, "b": 5.268, "c": 6.836, "alpha": 106.98, "beta": 107.24, "gamma": 98.04}, "sites": [["Mg", "1a", 0, 0, 0], ["Cr", "1a", 0.7344, 0.3684, 0.7743], ["Cr", "1a", 0.7445, 0.3886, 0.2851], ["P", "1a", 0.0751, 0.0111, 0.5338], ["P", "1a", 0.4181, 0.7342, 0.0273], ["O", "1a", 0.0489, 0.7051, 0.4302], ["O", "1a", 0.1089, 0.6311, 0.8767], ["O", "1a", 0.3738, 0.1477, 0.6898], ["O", "1a", 0.428, 0.0412, 0.1315], ["O", "1a", 0.4813, 0.5864, 0.19], ["O", "1a", 0.6257, 0.7098, 0.9039], ["O", "1a", 0.6776, 0.412, 0.5212], ["O", "1a", 0.8348, 0.3153, 0.0406], ["O", "1a", 0.893, 0.0534, 0.6812], ["O", "1a", 0.9875, 0.1292, 0.3478]], "relaxed_in": "r²SCAN+U (U = 1 eV on Cr)", "starting_structure": "a calculated one from the Materials Project"}, "values": {"gap_slope_with_pressure_meV_per_GPa": null, "gap_slope_with_log_volume_eV": null, "least_direct_gap_slope_with_log_volume_eV": null, "log_moment_slope_with_log_volume": 0.37, "hydrostatic_bulk_modulus_GPa": 119}, "ground_state": {"method": "r²SCAN+U", "program": "dft", "energy_above_hull_meV_per_atom": 36, "band_gap_eV": 0.29, "magnetic_order": "ferromagnetic"}, "notes_on_the_results": {"notes": ["With 1% less and more volume (steps of 0.01 in ln V), and the shape and atoms relaxed, in the same magnetic order, the pressure changes by +1.21 and −1.17 GPa, which is a bulk modulus of 119 GPa. Each 1% of volume changes a by 0.36%, b by 0.36% and c by 0.29%, and the angles too.", "The r²SCAN+U gap changes by −4 meV when squeezed and by +12 meV when stretched. Those make no single slope. The squeezed side alone gives a dE/d ln V of 0.41 eV and the stretched side 1.18, and neither counts as a result.", "The least direct gap changes by −6 meV when squeezed and by +15 meV when stretched. Those make no single slope. The squeezed side alone gives a dE/d ln V of 0.64 eV and the stretched side 1.54, and neither counts as a result.", "The integral of the spin density's size, which is 0.36 μB per atom, changes by −0.38% when squeezed and by +0.37% when stretched, so d ln m/d ln V is 0.37. The net moment doesn't change.", "The remaining notes are on the crystal's structure and ground state.", "The crystal's relaxation moved far from the starting structure.", "Learned potentials relaxed some other structures of this formula and put them higher, and DFT didn't calculate them, so one may still be lower.", "In our tests on oxides of tetravalent or pentavalent Cr, so narrow a gap in r²SCAN with a U was typically a quarter of HSE06's. So it may be several times too narrow, though the only one that we could set against measurement was too wide."]}, "run_times": {"this_property": ["r²SCAN+U relaxation in a fixed cell, 9 runs (15 atoms, 245 k-points, spin-polarised): from 47 s (2 steps) to 2.1 min (7 steps) on 16 vCPUs (AMD EPYC), summing to 14 min.", "r²SCAN+U single point with band energies, 3 runs (15 atoms, 245 k-points, bands at 391 k-points, spin-polarised): 51 to 58 s each on 16 vCPUs (AMD EPYC), summing to 2.7 min.", "Together these used 4.5 vCPU-hours."]}}